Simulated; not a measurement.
{"formula": "TiZn5", "space_group": "Cmmm", "property": "magnetic ground state among collinear orders", "method": {"name": "r²SCAN", "program": "dft", "known_error": "On metals with no moment on V to Ni or in an f shell in our tests, it told rightly whether a magnet has a net moment or is an antiferromagnet in 4 of 7, gave moments to 7 of 18 that have no magnetic order, and made weak magnets' moments several times too large. Its competing phases and elements may have used one too. Put on one zero, their energies agreed within 0.13 meV per atom in nine of ten, but about one magnetic run in fifty ended in another state."}, "notes": ["The moments are spins alone, and a site's is that within a sphere whose radius is about 0.4 of its atom's shortest bond."], "caution": "Some of these results are doubtful; see the notes after them.", "structure": {"cell": {"a": 3.903, "b": 11.154, "c": 3.98}, "sites": [["Ti", "2a", 0, 0, 0], ["Zn", "2c", 0.5, 0, 0.5], ["Zn", "4i", 0, 0.325, 0], ["Zn", "4j", 0, 0.1627, 0.5]], "relaxed_in": "r²SCAN", "starting_structure": "a calculated one from the Alexandria database"}, "values": {"magnetic_order": "antiferromagnetic", "kind_of_order_is_decided_in_this_method": true, "net_moment_μB_per_formula_unit": 0.0, "site_moments_μB": {"Ti": [0.52, -0.52]}, "list_of_orders": [{"order": "the ground state's order (spins opposed in all of the Ti–Ti pairs at 3.98 Å)", "energy_meV_per_magnetic_atom": -3.9}, {"order": "no moments", "energy_meV_per_magnetic_atom": 0}]}, "ground_state": {"method": "r²SCAN", "program": "dft", "energy_above_hull_meV_per_atom": 16}, "notes_on_the_results": {"notes": ["By their coarse meshes of k-points, the list's energies can be several meV off.", "Spins are parallel out to 3.90 Å, and opposed in all of the Ti–Ti pairs at 3.98 Å and in all at 5.57 Å. Only some starts reach its moments, and DFT often gives such a metal moments that the real one lacks, so this one's may not be real.", "This is the lowest state found from nine collinear starts. The list's distances and energies, per Ti, are from rougher runs with fewer k-points, on the structure relaxed from parallel spins. With the full k-points, and relaxed only where that promised a gain, this state lies 9.4 meV per Ti below the state without moments. Relaxing this order promised next to no gain, so its structure is the one to which the parallel start relaxed."]}}